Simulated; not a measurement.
{"formula": "LaP5O14", "space_group": "P1", "property": "Bader charges", "method": {"name": "r²SCAN, with Bader's analysis of the density", "program": "our DFT code", "known_error": "In our tests on over 100 crystals, our DFT code's and VASP's mean charges of an element differed by 0.01 e in the median, and by about 0.3 e at most, in perchlorates, where our DFT code's match a calculation with all the electrons."}, "notes": ["Sites are numbered by element in the order of the structure's list, and are given only where an element's atoms differ by 0.05 e or more.", "A Bader charge is not an oxidation state: in a salt it's usually smaller, and in an alloy it also counts how the atoms share the space.", "Our own script averages the atoms' charges, and gives any maximum of the density on a bond between two like atoms of a non-metal or metalloid to those atoms.", "The remaining notes are on the crystal's structure and ground state.", "The gap in r²SCAN is typically 20 to 30% too narrow, by our tests."], "caution": "The crystal's structure or ground state is in some doubt; see the notes after the results.", "structure": {"cell": {"a": 7.273, "b": 9.006, "c": 9.314, "alpha": 82.16, "beta": 77.07, "gamma": 69.63}, "sites": [["La", "1a", -0.0006, -0.0012, 0.0032], ["La", "1a", 0.4723, 0.5022, 0.4674], ["P", "1a", 0.2671, 0.3987, 0.1572], ["P", "1a", 0.3251, 0.9539, 0.4351], ["P", "1a", 0.3686, 0.116, 0.6731], ["P", "1a", 0.3803, 0.5842, 0.8821], ["P", "1a", 0.4333, 0.0564, 0.1291], ["P", "1a", 0.7927, 0.9345, 0.6808], ["P", "1a", 0.8065, 0.465, 0.9105], ["P", "1a", 0.8524, 0.62, 0.1478], ["P", "1a", 0.8882, 0.6028, 0.6033], ["P", "1a", 0.9028, 0.1114, 0.4081], ["O", "1a", 0.044, 0.4959, 0.2101], ["O", "1a", 0.0946, 0.591, 0.5319], ["O", "1a", 0.1162, 0.089, 0.4485], ["O", "1a", 0.2058, 0.1161, 0.8001], ["O", "1a", 0.233, 0.7388, 0.9249], ["O", "1a", 0.2576, 0.2286, 0.1542], ["O", "1a", 0.3178, 0.7944, 0.4307], ["O", "1a", 0.3265, 0.4422, 0.9888], ["O", "1a", 0.3345, 0.9564, 0.0849], ["O", "1a", 0.3697, 0.2596, 0.5762], ["O", "1a", 0.3967, 0.4127, 0.2508], ["O", "1a", 0.4059, 0.9696, 0.5717], ["O", "1a", 0.4218, 0.5318, 0.7313], ["O", "1a", 0.4639, 0.0088, 0.3003], ["O", "1a", 0.5744, 0.0423, 0.7364], ["O", "1a", 0.5834, 0.577, 0.9287], ["O", "1a", 0.6193, 0.0802, 0.0451], ["O", "1a", 0.6746, 0.5822, 0.2305], ["O", "1a", 0.7416, 0.5964, 0.5198], ["O", "1a", 0.7697, 0.2657, 0.464], ["O", "1a", 0.7834, 0.7627, 0.6974], ["O", "1a", 0.8374, 0.3024, 0.9738], ["O", "1a", 0.8425, 0.9677, 0.5087], ["O", "1a", 0.869, 0.7801, 0.135], ["O", "1a", 0.9027, 0.5634, 0.9793], ["O", "1a", 0.899, 0.4717, 0.7426], ["O", "1a", 0.9275, 0.0744, 0.2543], ["O", "1a", 0.9306, 0.9583, 0.7613]], "relaxed_in": "r²SCAN", "starting_structure": "a guess, made by putting other elements into another crystal's structure, and relaxing or resizing it with learned potentials"}, "values": {"mean_charges_e": {"La": 2.43, "P": 3.88, "O": -1.56}, "charges_of_unlike_sites_e": {"P1": 3.9, "P2": 3.9, "P3": 3.86, "P4": 3.89, "P5": 3.85, "P6": 3.9, "P7": 3.9, "P8": 3.86, "P9": 3.86, "P10": 3.88, "O1": -1.6, "O2": -1.53, "O3": -1.6, "O4": -1.53, "O5": -1.53, "O6": -1.6, "O7": -1.52, "O8": -1.61, "O9": -1.53, "O10": -1.53, "O11": -1.52, "O12": -1.6, "O13": -1.54, "O14": -1.59, "O15": -1.6, "O16": -1.61, "O17": -1.53, "O18": -1.53, "O19": -1.53, "O20": -1.53, "O21": -1.6, "O22": -1.52, "O23": -1.6, "O24": -1.53, "O25": -1.6, "O26": -1.6, "O27": -1.53, "O28": -1.52}, "mean_basin_volumes_Å3": {"La": 18.2, "P": 2.9, "O": 17.0}}, "ground_state": {"method": "r²SCAN", "program": "our DFT code", "energy_above_hull_meV_per_atom": 7, "magnetic_order": "none"}, "notes_on_the_results": {"notes": ["The basins leave out 3% of the cell, where the density is under 0.001 electrons per bohr³.", "The remaining notes are on the crystal's structure and ground state.", "The crystal lies 7 meV per atom above another structure of this formula, one from the Materials Project in space group P2_1/c."]}, "run_times": {"this_property": ["Our DFT code, r²SCAN single point with Bader charges (40 atoms, 80 k-points): 63 s on 16 vCPUs (AMD EPYC)."]}}